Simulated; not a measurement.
{"material": "amorphous SiO₂/largely crystalline HfO₂ with an oxide layer of 50% P and 50% Tc", "family": "dipole layers between amorphous silica and largely crystalline hafnia", "design": {"dopant": "P", "codopant": "Tc", "share": 50}, "added_cations_1e14_per_cm2": {"P": 3.63, "Tc": 3.63}, "method": "Learned potentials made this structure. NEP89 quenched the two films, and PET-MAD relaxed them, and then, with every mass set to 25 u, melted the middle of the stack at 5000 K, held it at 3200 K for 4.5 ps, cooled it to 1400 K in 9 ps and then to 100 K, and relaxed it. r²SCAN at 500 eV (PAW, Γ point, dipole correction) then relaxed it for up to 12 steps, towards 0.12 eV/Å. Atoms tagged 0 stayed where the potentials put them, and those tagged 2 moved as one body. The undoped stacks' and crystalline oxides' values were calculated beforehand in the DFT code, with the same PAW files. A threshold shift is the vacuum step of a blank, which is the same stack with a layer of HfO₂, less this stack's. In trials with P alone, no chain of bonds joined the silica to the hafnia in 3 of 16 cells. The shift of such a cell is that of two separate faces with the oxide between them, and not of a bonded gate stack. In trials with Tc alone, no chain of bonds joined the silica to the hafnia in 8 of 11 cells. The shift of such a cell is that of two separate faces with the oxide between them, and not of a bonded gate stack.", "check_against_measurements": "This method missed its check: for six elements, differences between mean shifts were 0.32 V off, where 0.25 was allowed and predicting no change gives 0.44. That supports a large change's direction, and not its size. The other quantities are unchecked. No measured shift was compared for P. No measured shift was compared for Tc.", "limits": "There is no silicon channel, gate metal or fixed charge, and the layer was put at the interface by hand. The potentials have no explicit long-range electrostatics. PET-MAD's energies favour large dipoles more than r²SCAN's do, so it probably exaggerates differences between layers. The slab's free faces can set its gap. The melt's height is fixed by an assumed volume for each oxide, which the added thickness mostly repeats.", "note": "This is one small glass. Its step scatters from glass to glass by 0.6 to 1.2 V, depending on the layer, so only the mean of many is a prediction. A state's shares are as the DFT code divides it among the atoms, and another division would give other shares.", "zero_of_the_shifts": "The blank only adds HfO₂ to HfO₂, which should shift nothing, yet its vacuum step lies 0.26 ± 0.05 V from that of the stack with no layer, for an unknown cause. So the zero of these shifts is unsure by about that much, and those from the blank were mostly more negative than the measured ones.", "r2SCAN": {"vacuum_step_hafnia_less_silica_eV": -1.534, "slab_gap_eV": 1.059, "highest_filled_state_shares": {"Si": 0.0, "O": 0.93, "Hf": 0.07, "Tc": 0.0, "P": 0.0}, "lowest_empty_state_shares": {"Si": 0.01, "O": 0.47, "Hf": 0.01, "Tc": 0.51, "P": 0.0}, "threshold_shift_V": -0.331, "largest_force_left_eV_per_angstrom": 0.497, "dopants": {"P": {"effective_coordination_number": 3.88, "oxygen_bond_angstrom": 1.538, "share_of_its_oxygens_on_Si": 0.31, "share_of_its_oxygens_on_Hf": 0.56}, "Tc": {"effective_coordination_number": 4.01, "oxygen_bond_angstrom": 1.727, "share_of_its_oxygens_on_Si": 0.24, "share_of_its_oxygens_on_Hf": 0.29}}, "Si_O_Si_bridges": 43, "oxygens_on_one_Si": 10, "O_O_bonds": 0}, "structure_from_the_learned_potentials": {"cell_angstrom": [10.5, 10.5, 31.0], "elements": "Si O O O O Si O Si O O O O O O O O Si O O O O Si Si O Si Si Si Si O O O O O O O O O Si O O O Si Si O O O Si O Si Si Si Si O O Si O O O O O O O Si Si O O Si Si O Si O O O O O O O Hf O O O O O O Hf Hf Hf Hf Hf Hf Hf O O Hf Hf Hf Hf Hf Hf Hf Hf Hf Hf O O O O O Hf O O O Hf O O Hf O O O O O O O O O O O O O Hf O O Hf O O O O O Hf O O O O O O O O O O O Tc Tc O O O O O O O P O P P O O O Tc O O Tc O O O O P O", "tags": "00000110011001011111111110001000100000011011111001110100100101001111111022111212111212111222212111111221221221112122111222122212221122221112211211111111111111111111111111111111", "positions_angstrom": [[9.438, 1.567, 7.154], [3.667, 6.087, 7.314], [10.252, 8.343, 5.534], [7.912, 2.169, 7.307], [0.241, 3.894, 8.435], [2.668, 7.364, 13.132], [0.427, 2.356, 20.151], [0.986, 3.529, 7.062], [6.335, 0.138, 7.069], [6.124, 5.99, 11.706], [7.822, 1.711, 10.858], [3.45, 8.221, 8.837], [4.907, 9.695, 5.177], [0.819, 5.69, 10.456], [9.073, 8.654, 8.033], [10.105, 8.024, 10.484], [0.198, 6.859, 11.452], [5.86, 3.417, 11.0], [9.526, 6.081, 12.271], [2.968, 7.697, 14.751], [3.601, 8.625, 12.695], [6.164, 7.111, 10.551], [6.196, 4.445, 12.199], [1.191, 7.545, 12.52], [10.185, 4.989, 9.469], [6.342, 1.71, 7.424], [2.511, 9.424, 8.247], [1.383, 8.343, 5.737], [7.652, 9.924, 11.846], [2.467, 2.821, 7.184], [5.47, 8.047, 7.117], [5.261, 2.635, 6.608], [7.191, 0.618, 16.028], [9.355, 0.16, 6.374], [1.267, 4.969, 6.388], [10.402, 2.577, 6.298], [9.43, 6.233, 8.774], [3.481, 10.419, 5.589], [10.253, 1.352, 8.548], [1.702, 10.287, 9.382], [5.323, 6.504, 9.31], [2.72, 5.62, 6.067], [3.411, 4.416, 13.317], [9.116, 4.24, 10.445], [5.862, 1.916, 8.95], [5.561, 8.515, 11.077], [1.034, 2.506, 12.444], [7.583, 8.795, 5.788], [6.082, 9.27, 6.253], [6.205, 1.938, 10.505], [5.992, 9.834, 11.888], [9.024, 7.688, 9.299], [2.229, 6.995, 5.303], [1.123, 1.898, 10.921], [9.071, 9.065, 6.445], [2.196, 9.582, 5.018], [0.713, 1.342, 13.561], [1.453, 8.596, 7.343], [3.56, 4.339, 5.401], [7.622, 7.46, 10.024], [3.37, 10.364, 7.229], [9.819, 0.164, 10.824], [4.518, 7.212, 8.126], [3.714, 2.834, 6.088], [7.713, 4.235, 12.731], [10.33, 3.568, 12.642], [10.165, 0.911, 14.726], [9.149, 4.506, 12.054], [2.472, 3.245, 12.692], [0.52, 0.808, 9.866], [5.415, 0.706, 11.239], [3.457, 1.497, 5.158], [0.254, 9.819, 23.955], [3.758, 2.045, 24.163], [1.7, 0.293, 21.81], [9.238, 5.592, 17.687], [5.56, 5.359, 21.938], [7.257, 0.573, 25.544], [5.462, 7.939, 22.313], [7.253, 9.818, 23.957], [8.96, 2.718, 22.426], [0.354, 7.918, 17.386], [2.126, 5.402, 21.989], [5.505, 6.98, 25.975], [6.912, 9.577, 17.226], [3.756, 0.571, 25.542], [0.697, 6.23, 18.217], [8.794, 9.207, 20.64], [2.078, 9.149, 20.765], [2.005, 8.41, 24.439], [9.006, 3.163, 24.459], [9.004, 4.537, 25.928], [2.007, 1.723, 25.979], [7.381, 1.41, 22.022], [5.506, 8.41, 24.439], [0.212, 1.708, 22.007], [3.874, 6.262, 22.238], [5.542, 8.918, 20.365], [0.144, 9.813, 17.828], [7.311, 6.392, 21.848], [3.519, 1.43, 21.84], [7.255, 5.829, 25.554], [3.755, 5.83, 25.553], [5.438, 2.036, 22.295], [9.005, 6.978, 25.974], [5.504, 9.784, 25.906], [9.049, 5.503, 22.016], [2.003, 4.537, 25.928], [5.506, 3.161, 24.46], [3.957, 10.081, 20.976], [8.675, 9.754, 18.324], [9.095, 8.067, 22.261], [0.255, 5.829, 25.552], [7.641, 7.754, 16.587], [3.753, 4.569, 23.974], [0.256, 0.573, 25.542], [5.018, 7.626, 18.51], [1.875, 7.985, 22.348], [7.297, 5.158, 15.668], [0.254, 4.571, 23.973], [5.505, 4.538, 25.928], [7.256, 4.571, 23.973], [2.022, 2.69, 22.445], [0.256, 2.048, 24.164], [9.008, 9.782, 25.907], [2.004, 6.979, 25.973], [1.609, 3.422, 18.335], [3.756, 7.293, 24.158], [0.254, 7.292, 24.156], [9.006, 8.408, 24.44], [0.234, 9.389, 19.916], [1.185, 5.036, 16.588], [2.007, 3.162, 24.459], [9.006, 1.722, 25.981], [7.255, 7.292, 24.156], [7.257, 2.047, 24.165], [7.33, 2.32, 20.213], [7.309, 7.754, 20.309], [0.354, 6.294, 22.084], [5.508, 1.722, 25.982], [2.006, 9.784, 25.908], [3.629, 7.378, 20.446], [0.463, 6.642, 20.123], [3.751, 9.818, 23.954], [3.249, 0.067, 14.832], [0.21, 0.076, 15.97], [2.686, 8.736, 18.727], [2.964, 2.054, 19.987], [3.037, 4.551, 14.872], [8.81, 0.109, 14.138], [8.447, 6.223, 16.238], [6.635, 3.73, 19.386], [3.123, 5.885, 12.683], [5.85, 10.055, 18.698], [9.078, 2.129, 15.194], [7.391, 5.172, 19.967], [1.419, 0.874, 18.407], [5.632, 9.73, 13.477], [6.898, 3.56, 17.74], [8.273, 0.214, 10.639], [1.906, 2.297, 15.902], [7.812, 1.228, 14.731], [3.555, 7.457, 18.837], [5.211, 8.895, 15.839], [3.928, 3.666, 17.204], [4.984, 3.838, 19.646], [4.132, 9.21, 14.488], [2.812, 6.277, 18.254], [5.001, 4.179, 13.255], [2.449, 3.788, 16.437], [6.828, 1.81, 13.818], [6.95, 10.172, 21.093], [7.735, 10.236, 9.366], [9.592, 6.415, 15.037], [1.637, 2.168, 19.202], [9.228, 0.353, 21.697]]}, "structure_after_r2SCAN": {"cell_angstrom": [10.5, 10.5, 31.0], "elements": "Si O O O O Si O Si O O O O O O O O Si O O O O Si Si O Si Si Si Si O O O O O O O O O Si O O O Si Si O O O Si O Si Si Si Si O O Si O O O O O O O Si Si O O Si Si O Si O O O O O O O Hf O O O O O O Hf Hf Hf Hf Hf Hf Hf O O Hf Hf Hf Hf Hf Hf Hf Hf Hf Hf O O O O O Hf O O O Hf O O Hf O O O O O O O O O O O O O Hf O O Hf O O O O O Hf O O O O O O O O O O O Tc Tc O O O O O O O P O P P O O O Tc O O Tc O O O O P O", "tags": "00000110011001011111111110001000100000011011111001110100100101001111111022111212111212111222212111111221221221112122111222122212221122221112211211111111111111111111111111111111", "positions_angstrom": [[9.438, 1.567, 7.154], [3.667, 6.087, 7.314], [10.252, 8.343, 5.534], [7.912, 2.169, 7.307], [0.241, 3.894, 8.435], [2.612, 7.314, 13.21], [-0.098, 2.905, 20.272], [0.986, 3.529, 7.062], [6.335, 0.138, 7.069], [6.085, 6.058, 11.74], [7.855, 1.735, 10.816], [3.45, 8.221, 8.837], [4.907, 9.695, 5.177], [0.848, 5.721, 10.43], [9.073, 8.654, 8.033], [10.085, 8.024, 10.494], [0.218, 6.869, 11.442], [5.923, 3.49, 10.951], [9.629, 6.044, 12.325], [2.798, 7.866, 14.783], [3.741, 8.371, 12.731], [6.157, 7.153, 10.556], [6.207, 4.5, 12.179], [1.23, 7.604, 12.461], [10.207, 5.002, 9.466], [6.342, 1.71, 7.424], [2.511, 9.424, 8.247], [1.383, 8.343, 5.737], [7.663, 9.984, 11.886], [2.467, 2.821, 7.184], [5.47, 8.047, 7.117], [5.261, 2.635, 6.608], [7.166, 0.578, 15.99], [9.355, 0.16, 6.374], [1.267, 4.969, 6.388], [10.402, 2.577, 6.298], [9.43, 6.233, 8.774], [3.481, 10.419, 5.589], [10.253, 1.352, 8.548], [1.705, 10.291, 9.384], [5.322, 6.526, 9.323], [2.72, 5.62, 6.067], [3.419, 4.294, 13.436], [9.173, 4.246, 10.471], [5.868, 1.924, 8.947], [5.593, 8.592, 11.038], [1.023, 2.43, 12.509], [7.583, 8.795, 5.788], [6.082, 9.27, 6.253], [6.239, 1.995, 10.49], [6.008, 9.899, 11.868], [9.019, 7.686, 9.3], [2.229, 6.995, 5.303], [1.12, 1.867, 10.966], [9.071, 9.065, 6.445], [2.196, 9.582, 5.018], [0.742, 1.267, 13.633], [1.453, 8.596, 7.343], [3.56, 4.339, 5.401], [7.63, 7.445, 10.044], [3.37, 10.364, 7.229], [9.82, 0.158, 10.82], [4.518, 7.212, 8.126], [3.714, 2.834, 6.088], [7.72, 4.289, 12.715], [10.313, 3.493, 12.696], [10.245, 0.839, 14.853], [9.189, 4.489, 12.081], [2.462, 3.156, 12.799], [0.522, 0.808, 9.871], [5.442, 0.787, 11.256], [3.457, 1.497, 5.158], [-0.185, 10.336, 24.057], [3.32, 2.562, 24.265], [1.339, 0.846, 21.949], [9.028, 5.468, 17.516], [5.082, 5.904, 22.071], [6.818, 1.089, 25.646], [5.032, 8.484, 22.405], [6.814, 10.335, 24.059], [8.523, 3.19, 22.534], [-0.043, 7.901, 17.61], [1.671, 5.947, 22.131], [5.066, 7.496, 26.077], [6.837, 9.718, 17.372], [3.318, 1.088, 25.644], [0.348, 6.164, 18.388], [8.413, 9.666, 20.711], [1.742, 9.709, 20.944], [1.566, 8.927, 24.542], [8.567, 3.68, 24.561], [8.565, 5.054, 26.03], [1.568, 2.239, 26.081], [6.956, 1.893, 22.119], [5.067, 8.926, 24.541], [-0.222, 2.207, 22.132], [3.389, 6.812, 22.359], [5.157, 9.447, 20.44], [0.075, 9.824, 17.992], [6.825, 6.916, 22.009], [3.091, 2.059, 21.842], [6.816, 6.346, 25.656], [3.316, 6.346, 25.655], [5.025, 2.565, 22.375], [8.566, 7.495, 26.076], [5.065, 10.3, 26.008], [8.536, 5.998, 22.27], [1.564, 5.054, 26.03], [5.068, 3.678, 24.562], [3.596, 10.708, 20.951], [8.543, 9.937, 18.422], [8.712, 8.553, 22.34], [-0.184, 6.345, 25.654], [7.328, 7.748, 16.948], [3.314, 5.086, 24.076], [-0.183, 1.089, 25.644], [4.48, 8.154, 18.564], [1.475, 8.501, 22.454], [7.079, 5.396, 15.486], [-0.185, 5.087, 24.075], [5.066, 5.054, 26.03], [6.817, 5.088, 24.075], [1.58, 3.244, 22.526], [-0.183, 2.564, 24.266], [8.569, 10.299, 26.009], [1.565, 7.495, 26.075], [0.994, 3.891, 18.35], [3.317, 7.81, 24.26], [-0.184, 7.809, 24.258], [8.567, 8.925, 24.542], [-0.084, 9.634, 20.124], [1.219, 5.413, 16.453], [1.568, 3.678, 24.561], [8.568, 2.238, 26.083], [6.816, 7.809, 24.258], [6.818, 2.564, 24.267], [6.915, 2.788, 20.269], [6.882, 8.234, 20.413], [-0.164, 6.766, 22.183], [5.069, 2.239, 26.084], [1.568, 10.301, 26.01], [3.177, 7.987, 20.555], [-0.132, 6.653, 20.194], [3.312, 10.334, 24.056], [3.247, 0.103, 14.665], [0.288, -0.004, 16.096], [2.131, 9.183, 18.756], [2.406, 2.613, 20.009], [3.255, 4.28, 15.046], [8.905, 0.016, 14.234], [8.194, 6.371, 16.252], [6.179, 4.229, 19.538], [2.929, 5.764, 12.975], [5.731, 10.39, 18.722], [9.134, 2.045, 15.286], [6.954, 5.646, 20.151], [0.822, 1.311, 18.578], [5.553, 9.785, 13.444], [6.322, 4.175, 17.868], [8.281, 0.228, 10.646], [1.413, 2.553, 16.043], [7.899, 1.161, 14.742], [3.052, 7.928, 18.957], [5.082, 8.955, 15.863], [3.447, 3.718, 17.588], [4.558, 4.276, 19.964], [4.118, 9.209, 14.465], [2.385, 6.648, 18.54], [4.999, 4.173, 13.204], [2.206, 3.97, 16.502], [6.994, 1.753, 13.762], [6.55, 10.659, 21.199], [7.728, 10.205, 9.396], [9.279, 6.875, 15.092], [1.047, 2.644, 19.274], [8.841, 0.851, 21.702]]}, "run_times": ["melt and quench of 2 cells with the learned potential PET-MAD, 64 runs (176 atoms): 3,109 to 8,227 s each on 4 vCPUs (AMD EPYC, Intel Xeon).", "r²SCAN relaxation, 126 runs (176 atoms): 161 to 2,006 s each on 16 vCPUs (AMD EPYC, Intel Xeon).", "HSE06 single point, 3 runs (176 atoms): 823 to 1,023 s each on 16 vCPUs (AMD EPYC)."]}